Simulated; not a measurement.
{"formula": "LaPd4Si2", "space_group": "P4_2/mnm", "property": "electric field gradients and quadrupole couplings", "method": {"name": "r²SCAN", "program": "our DFT code", "known_error": "In our tests on 74 crystals, 83 quadrupole couplings of various elements lay typically 10% from the measured ones, and within 25% four times in five, though small ones can be far off."}, "notes": ["The gradients are for atoms at rest. Vzz is the tensor's principal value of largest size. A coupling is the size of eQVzz/h, for the isotope's tabulated quadrupole moment Q (Stone, IAEA, INDC(NDS)-0833, 2021).", "The gradient at Pd is what is left of large parts that cancel. In our repeats of gradients over 0.3 × 10²¹ V/m² that passed our other checks, our DFT code's and VASP's sizes differed by over a quarter at 3 of 36 sites of Pd and 12 of 55 of Pt."], "caution": "Some of these results are doubtful; see the notes after them.", "structure": {"cell": {"a": 7.94, "c": 3.781}, "sites": [["La", "2a", 0, 0, 0], ["Pd", "8i", 0.1706, 0.5822, 0], ["Si", "4f", 0.2751, 0.2751, 0]], "relaxed_in": "r²SCAN", "starting_structure": "a calculated one from the Alexandria database"}, "values": {"sites": {"La": {"Vzz_1e21_V_per_m2": -6.36, "asymmetry": 0.05, "Vzz_axis": "at right angles to c (towards a neighbouring Si)", "isotope": "139La", "quadrupole_coupling_size_MHz": 31.7, "highest_NQR_line_MHz": 6.79}, "Pd": {"Vzz_1e21_V_per_m2": -4.08, "asymmetry": 0.94, "isotope": "105Pd", "quadrupole_coupling_size_MHz": 65.1, "highest_NQR_line_MHz": 17.4}, "Si": {"Vzz_1e21_V_per_m2": -0.28, "asymmetry": 0.7}}}, "ground_state": {"method": "r²SCAN", "program": "our DFT code", "energy_above_hull_meV_per_atom": 49, "magnetic_order": "none"}, "notes_on_the_results": {"notes": ["Among the atoms of La, Vzz lies along 2 different directions.", "At Pd and Si, a coarser mesh of k-points may change the gradient by up to a quarter, or by 0.04 × 10²¹ V/m² where it is small.", "Where the asymmetry is near 1, Vzz's sign and axis say little."]}, "run_times": {"this_property": ["Our DFT code, r²SCAN single point with electric field gradients (14 atoms, 792 k-points): 15 s on 16 vCPUs (AMD EPYC).", "Our DFT code, r²SCAN single point with electric field gradients (14 atoms, 400 k-points): 23 s on 4 vCPUs (AMD EPYC).", "Together these used 5.5 vCPU-minutes."]}}